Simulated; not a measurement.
{"formula": "Cs2Sn2Se3", "space_group": "P-1", "property": "refractive index and optical absorption", "method": {"name": "r²SCAN+rVV10 by independent particles, moved to HSE06's gap, without excitons, local fields, phonons or spin–orbit coupling", "program": "dft", "known_error": "In our tests on 54 crystals with direct gaps over 1.2 eV, it missed the refractive index measured below the gap by 3% on average, while Abbe numbers were about a quarter too high, and absorption near the edge was often only half the measured."}, "notes": ["The onsets share the error of HSE06's gap. In our tests on 150 semiconductors to which it gave 1 to 4 eV, HSE06 missed the measured gap by 0.3 eV on average, and was up to about 1 eV too narrow in ionic ones.", "Coordinates of k are in the reciprocal axes of the conventional cell.", "The remaining notes are on the crystal's structure and ground state.", "The gap in r²SCAN+rVV10 is typically 20 to 30% too narrow, by our tests."], "caution": "Some of these results are doubtful; see the notes after them.", "structure": {"cell": {"a": 6.116, "b": 6.819, "c": 7.186, "alpha": 111.18, "beta": 106.83, "gamma": 87.38}, "sites": [["Cs", "2i", 0.4468, 0.7058, 0.792], ["Sn", "2i", 0.1155, 0.817, 0.2845], ["Se", "1a", 0, 0, 0], ["Se", "2i", 0.2892, 0.1598, 0.6257]], "relaxed_in": "r²SCAN+rVV10", "starting_structure": "a calculated one from the Alexandria database"}, "values": {"refractive_index_at_long_wavelengths": 2.54, "electronic_permittivity": 6.48, "refractive_index_at_589_nm": 3.13, "refractive_index_at_589_nm_by_polarisation": {"at 39° from b": 2.58, "at 26° from a": 3.17, "at 18° from c": 3.56}, "birefringence_at_long_wavelengths": 0.412, "birefringence_at_589_nm": 0.985, "abbe_number": null, "onset_of_direct_absorption_at_1_per_μm_eV": 1.91, "onset_above_band_gap_eV": 0.09, "onset_of_direct_absorption_at_10_per_μm_eV": 2.27, "direct_absorption_at_589_nm_per_μm": 5.0, "efficiency_of_an_ideal_solar_cell_0.5_μm_thick_by_direct_absorption_percent": 23.2}, "ground_state": {"method": "r²SCAN+rVV10", "program": "dft", "energy_above_hull_meV_per_atom": 66, "magnetic_order": "none"}, "notes_on_the_results": {"notes": ["Every transition is moved up by 0.34 eV, which makes the least direct gap 1.90 eV, as in HSE06. The band gap in HSE06 is 1.82 eV, and without phonons nothing is absorbed between the two.", "The transition across r²SCAN+rVV10's least direct gap, at the zone-boundary point k = (0.5, 0, 0), is weak: its Kane energy 2|p|²/m is 0.87 eV, as a mean over polarisations. The first transition at that point whose mean Kane energy is 1 eV or more lies 1.19 eV higher.", "Some polarisation reaches 1 per μm at 1.90 eV, and at 2.26 eV all of them do, a spread of 0.37 eV. The first polarisation lies at 27° from c and the last at 48° from b, 79° apart.", "Up to 9 eV, the mean ε₂, smoothed by 0.1 eV, has peaks of 6.6 at 2.8 eV and 8.6 at 5.3 eV.", "Light of 589 nm lies above the direct gap, so the index there is the real part of a complex one, which we haven't tested and which can change fast with the wavelength. The mean index rises by 0.1012 from 656 to 486 nm, for an Abbe number of 21.1, which doesn't count, since the crystal absorbs at or near those wavelengths.", "Sunlight (AM1.5G) offers 19.2 mA/cm² above the band gap of 1.82 eV, of which a film 500 nm thick on a mirror, with no reflection at its front, absorbs 16.7 by direct transitions. With only the radiative loss of a perfect absorber with that gap, a film's efficiency would be 23.2%."]}, "run_times": {"this_property": ["HSE06 single point with band energies (7 atoms, 60 k-points, bands at 8 k-points): 28 s on 16 vCPUs (Intel Xeon).", "r²SCAN+rVV10 single point with independent-particle optics (7 atoms, 64 k-points, 93 bands, k·p interpolation between the k-points): 54 s on 4 vCPUs (Intel Xeon).", "r²SCAN+rVV10 single point with independent-particle optics (7 atoms, 64 k-points, 1 k-point for the optics, 16 empty bands): 34 s on 4 vCPUs (Intel Xeon).", "Together these used 13 vCPU-minutes."]}}